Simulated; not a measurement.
{"formula": "Sr2BiInO6", "space_group": "P2_1/c", "property": "band gap", "method": {"name": "HSE06, without phonons or spin–orbit coupling, but for the values that name the coupling", "program": "dft", "known_error": "In our tests on 31 oxides and halides of Zn, Cd, Ga, In, Ge, Sn or Sb, HSE06's gap was nearly always narrower than the measured one, by 0.55 eV on average."}, "notes": ["The change that spin–orbit coupling makes to the gap is from HSE06 made self-consistent with it."], "caution": "The crystal's structure or ground state is in some doubt; see the notes after the results.", "values": {"band_gap_eV": 2.2, "gap_type": "direct", "valence_top_at": "Γ", "conduction_bottom_at": "Γ", "least_direct_gap_eV": 2.2, "band_gap_with_spin_orbit_eV": 2.21, "least_direct_gap_with_spin_orbit_eV": 2.21}, "structure": {"cell": {"a": 5.822, "b": 5.909, "c": 10.103, "beta": 125.15}, "sites": [["Sr", "4e", 0.2604, 0.0422, 0.7506], ["Bi", "2a", 0, 0, 0], ["In", "2d", 0.5, 0, 0.5], ["O", "4e", 0.1608, 0.0275, 0.2467], ["O", "4e", 0.249, 0.7119, 0.0464], ["O", "4e", 0.334, 0.2047, 0.0443]], "relaxed_in": "r²SCAN", "starting_structure": "a calculated one from the Alexandria database"}, "ground_state": {"method": "r²SCAN", "program": "dft", "energy_above_hull_meV_per_atom": 0, "band_gap_eV": 1.51, "band_gap_with_spin_orbit_eV": 1.53, "magnetic_order": "none"}, "notes_on_the_results": {"notes": ["The remaining notes are on the crystal's structure and ground state.", "Learned potentials relaxed some other structures of this formula and put them higher, and DFT didn't calculate them, so one may still be lower."]}, "run_times": {"this_property": ["HSE06 single point with band energies, 2 runs (20 atoms): 15 s (18 k-points, bands at 1 k-point) and 36 s (36 k-points, bands at 6 k-points) on 16 vCPUs (AMD EPYC).", "HSE06+SOC single point with band energies (20 atoms, 18 k-points, bands at 1 k-point): 1.7 min on 32 vCPUs (AMD EPYC).", "Together these used 69 vCPU-minutes."]}}